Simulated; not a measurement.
{"formula": "YbO", "space_group": "Fm-3m", "property": "Bader charges", "method": {"name": "r²SCAN, with Bader's analysis of the density", "program": "our DFT code", "known_error": "In our tests on over 100 crystals, our DFT code's and VASP's mean charges of an element differed by 0.01 e in the median, and by about 0.3 e at most, in perchlorates, where our DFT code's match a calculation with all the electrons."}, "notes": ["A Bader charge is not an oxidation state: in a salt it's usually smaller, and in an alloy it also counts how the atoms share the space.", "Our own script averages the atoms' charges, and gives any maximum of the density on a bond between two like atoms of a non-metal or metalloid to those atoms.", "Electrons between the atoms, as in an electride, count as an atom's unless the density has a maximum there.", "The values leave out spin–orbit coupling.", "The remaining notes are on the crystal's structure and ground state.", "r²SCAN binds trivalent Yb too weakly, by about 0.6 eV for each Yb atom beyond its usual error, and divalent YbCl₂ by 0.4, in our tests against measurement."], "caution": "The crystal's structure or ground state is in some doubt; see the notes after the results.", "structure": {"cell": {"a": 4.771}, "sites": [["Yb", "4a", 0, 0, 0], ["O", "4b", 0.5, 0.5, 0.5]], "relaxed_in": "r²SCAN", "starting_structure": "a measured one from the Crystallography Open Database"}, "values": {"mean_charges_e": {"Yb": 1.52, "O": -1.52}, "mean_basin_volumes_Å3": {"Yb": 14.1, "O": 13.1}}, "ground_state": {"method": "r²SCAN", "program": "our DFT code", "energy_above_hull_meV_per_atom": 0, "magnetic_order": "none"}, "notes_on_the_results": {"notes": ["The remaining notes are on the crystal's structure and ground state.", "Its volume ends 5% smaller than in the measured structure from which it began, which is beyond the usual error.", "r²SCAN puts ytterbium's filled 4f states too high, which often closes a gap. In that functional the crystal's electrons nearly fill whole bands, so the real one may well be a semiconductor.", "Spin–orbit coupling takes the ground state's density of states at the Fermi level from 0.51 to 0.26 per eV per atom. So large a change may come from a sharp peak, and is then unreliable."]}, "run_times": {"this_property": ["Our DFT code, r²SCAN single point with Bader charges (2 atoms, 20×20×20 k-mesh): 5 s on 4 vCPUs (AMD EPYC)."]}}